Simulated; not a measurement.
{"formula": "CaZnBi", "space_group": "C2/m", "property": "plasma frequency and Fermi velocity", "method": {"name": "r²SCAN+rVV10", "program": "The DFT code and BoltzTraP2 26.3.1", "known_error": "In our tests on 28 metals, its plasma frequencies missed the measured ones by 13% in the median and were mostly too high, most of all in the magnets Fe and FeSn, at 1.7 and 2.6 times the measured."}, "notes": ["BoltzTraP2 interpolated the bands from 2496 irreducible k-points. The sums over the Fermi surface are at 300 K, without spin–orbit coupling. The plasma frequency is Drude's, unscreened. All electrons are taken to have one mean free path λ, which isn't calculated. Correlations that make electrons heavier are left out."], "caution": "Some of these results are doubtful; see the notes after them.", "values": {"plasma_frequency_eV": 0.29, "rms_fermi_velocity_1e5_m_per_s": 2.09, "resistivity_times_mean_free_path_1e-16_ohm_m2": null, "lowest_plasma_frequency_eV": 0.23, "highest_plasma_frequency_eV": 0.33, "resistivity_times_mean_free_path_along_best_axis_1e-16_ohm_m2": null, "resistivity_times_mean_free_path_along_worst_axis_1e-16_ohm_m2": null}, "structure": {"cell": {"a": 10.788, "b": 4.613, "c": 6.736, "beta": 99.04}, "sites": [["Ca", "4i", 0.1196, 0, 0.2488], ["Zn", "4i", 0.3993, 0, 0.0687], ["Bi", "4i", 0.172, 0, 0.737]], "relaxed_in": "r²SCAN+rVV10", "starting_structure": "a calculated one from the Alexandria database"}, "ground_state": {"method": "r²SCAN+rVV10", "program": "dft", "energy_above_hull_meV_per_atom": 90, "magnetic_order": "none"}, "notes_on_the_results": {"notes": ["The plasma frequency is 0.33 eV at 3° from [10−1], 0.30 along b and 0.23 at 27° from the normal to the ab plane, with a root mean square of 0.29. On their own k-mesh, these sums have 0.021 states per eV and atom at the Fermi level.", "The resistivity times λ is 1100 × 10⁻¹⁶ Ω m² along [10−1], 1200 along b and 2000 at 26° from [101], with a harmonic mean of 1300. A product of over 999 isn't given as a value, since it is only rough, and the k-mesh's noise can make it far too low.", "In this method it has few carriers, whose number rests on a slight overlap of the bands, so these figures are only rough.", "The remaining notes are on the crystal's structure and ground state.", "The ground state's bands, in r²SCAN+rVV10, touch or overlap only slightly, and that functional can close a real gap.", "Spin–orbit coupling takes the ground state's density of states at the Fermi level from 0.03 to 0.05 per eV per atom."]}, "run_times": {"this_property": ["r²SCAN+rVV10 single point with band energies, 7 runs (6 atoms, 288 k-points): from 8 s (bands at 368 k-points) to 28 s (bands at 2,496 k-points) on 16 vCPUs (AMD EPYC), summing to 84 s.", "BoltzTraP2, band interpolation and Boltzmann transport, 4 runs (6 atoms, 3 bands): from 2 s (138 irreducible k-points) to 25 s (2,496 irreducible k-points) on 4 vCPUs (AMD EPYC), summing to 35 s.", "Together these used 25 vCPU-minutes."]}}